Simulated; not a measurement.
{"material": "amorphous Hf₇₄Al₁₇Sc₉ oxynitride with 17% N", "family": "amorphous high-κ oxides", "design": {"base": "Hf", "second": "Al", "second_percent": 17, "third": "Sc", "third_percent": 9, "fourth": null, "fourth_percent": 0, "nitrogen": 17}, "nominal_atomic_percent": {"Al": 6.24, "Hf": 27.17, "N": 10.76, "O": 52.52, "Sc": 3.3}, "method": "One cell of this glass, which learned potentials quenched from the melt and DFT then relaxed. One cell's values scatter about the glass's. Springs kept the hot anions from pairing. So fast a quench leaves more disorder than a real glass has, and the composition may really crystallise or unmix. VASP then calculated the cells in r²SCAN+rVV10 at one k-point, without spin. A cell counts as relaxed if no force is over 0.15 eV/Å. A learned potential proposes how the ions follow a strain or a field, and directions in which it slides are pinned. That can leave one cell's modulus a fifth too high. The moduli are Voigt's averages, an upper bound. Neighbours are counted within 1.32 times the cation's usual distance to its three nearest anions, and their means are over the cations. The mean bond length averages each kind of bond's median. The formation energy is from the elements' crystals and molecules, whose runs had their own cutoff and k-meshes, with no correction. The electrons' responses are plain r²SCAN's. The spectrum is of independent electrons on a finer mesh, with the empty bands raised by HSE06's shift. Tauc's line is fitted where α is 30,000 to 200,000 per cm, and no gap is given where it ends well below the cells' lowest transitions. The index is at 633 nm, from ε∞ in a finite field, with that spectrum's dispersion.", "check_against_measurements": {"summary": "Against measurements on dense films and bulk glasses of oxides and oxynitrides, this method's mean error, and its root-mean-square error in a change, were: density 1% low and 5% (45 cases); Young's modulus 18% low and 21% (29 cases); index 1% high and 3% (34 cases); dielectric constant κ 3% low and 37% (76 cases); Tauc gap 13% low and 23% (31 cases, and 1 with no value). Over amorphous materials of all sorts, they were 1% high and 2% for 50 bond lengths, and 1% high and 13% for 53 coordination numbers. No formation energy or thermal conductivity was compared.", "properties": {"density": {"bar": "met", "least_change_taken_as_resolved": "12%"}, "Young's modulus": {"bar": "missed, with an error in a change of 21% (23% among films), against a bar of 11% and 64% for predicting no change", "least_change_taken_as_resolved": "26%"}, "refractive index": {"bar": "missed, with an error in a change of 4.1% among films, against a bar of 3.5% and 19% for predicting no change", "least_change_taken_as_resolved": "7%"}, "dielectric constant κ": {"bar": "missed, with an error in a change of 37% (45% among films), against a bar of 15% and 90% for predicting no change", "least_change_taken_as_resolved": "57%"}, "Tauc gap": {"bar": "missed, with an error in a change of 23%, against a bar of 9% and 39% for predicting no change", "least_change_taken_as_resolved": "26%"}, "mean bond length": {"bar": "missed, with an error in a change of 2.7% among films, against a bar of 2% and 22% for predicting no change", "least_change_taken_as_resolved": "4%"}, "mean coordination number": {"bar": "missed, with an error in a change of 13% (15% among films), against a bar of 10% and 69% for predicting no change", "least_change_taken_as_resolved": "17%"}}}, "atoms_in_the_cell": {"Al": 6, "Hf": 28, "N": 11, "O": 53, "Sc": 3}, "density_g_per_cm3": 8.38, "youngs_modulus_gpa": 155.95, "mean_coordination": 5.892, "mean_bond_length_angstrom": 2.093, "formation_energy_ev_per_atom": -3.302, "static_dielectric_constant": 17.251, "refractive_index": 2.145, "tauc_gap_ev": 4.437, "bulk_modulus_gpa": 139.077, "shear_modulus_gpa": 59.382, "electronic_dielectric_constant": 4.434, "hse06_gap_between_levels_at_gamma_ev": 4.733, "failures": [], "structure_from_the_learned_potential": {"cubic_cell_side_angstrom": 10.773, "positions_angstrom": {"Al": [[9.617, 7.931, 9.779], [1.042, 3.632, 5.604], [10.725, 8.174, 1.521], [9.095, 2.807, 3.538], [0.413, 6.642, 4.566], [5.362, 5.136, 7.203]], "Hf": [[9.627, 5.488, 1.741], [7.884, 5.398, 4.824], [3.628, 4.333, 9.928], [7.525, 5.106, 9.416], [3.952, 5.184, 4.08], [1.185, 2.673, 0.515], [4.346, 1.838, 1.46], [3.599, 7.766, 5.795], [7.183, 2.39, 6.678], [4.2, 2.23, 4.479], [9.93, 6.217, 7.251], [7.484, 0.344, 3.552], [6.87, 7.9, 7.879], [10.071, 1.096, 5.698], [4.47, 9.933, 3.417], [6.202, 1.794, 9.641], [6.463, 4.444, 1.797], [2.055, 7.902, 9.4], [3.283, 0.011, 9.715], [10.632, 3.079, 8.354], [5.175, 7.149, 10.518], [9.526, 0.452, 0.881], [8.74, 0.074, 8.391], [5.045, 10.719, 6.653], [6.369, 7.548, 2.971], [8.652, 8.514, 5.258], [2.362, 7.28, 2.508], [1.428, 0.16, 3.006]], "N": [[2.818, 3.619, 5.087], [9.094, 1.951, 7.458], [7.992, 6.814, 6.377], [5.91, 6.24, 8.589], [8.386, 4.385, 3.004], [8.09, 1.956, 4.884], [4.966, 3.376, 3.065], [3.317, 0.993, 3.128], [2.278, 6.609, 4.55], [6.616, 0.665, 7.845], [0.253, 6.884, 2.771]], "O": [[0.587, 4.668, 7.044], [0.345, 1.544, 1.966], [0.001, 9.869, 1.838], [6.13, 2.67, 0.75], [0.235, 4.303, 1.136], [9.549, 9.67, 9.93], [8.127, 9.964, 1.802], [10.469, 10.535, 7.233], [9.277, 4.611, 8.459], [9.498, 7.298, 0.626], [5.269, 8.709, 6.928], [9.192, 10.361, 4.563], [2.336, 8.126, 7.3], [5.575, 0.489, 4.766], [6.841, 9.195, 4.153], [10.428, 1.837, 10.111], [5.082, 0.367, 10.677], [3.941, 4.369, 7.908], [10.635, 2.784, 4.512], [4.62, 6.026, 5.888], [1.596, 9.865, 9.113], [1.458, 7.848, 0.608], [4.157, 2.23, 9.338], [3.272, 6.309, 9.949], [1.058, 2.209, 6.842], [8.184, 4.683, 0.429], [3.085, 3.412, 0.894], [1.011, 0.133, 4.932], [0.167, 7.271, 8.771], [3.287, 0.404, 7.646], [2.522, 0.93, 0.518], [8.29, 7.139, 3.687], [8.49, 6.947, 8.899], [10.528, 7.81, 5.769], [3.5, 9.799, 5.364], [8.172, 9.357, 7.121], [2.596, 9.271, 2.738], [1.723, 3.375, 9.342], [5.79, 0.384, 2.305], [5.264, 8.69, 1.61], [3.853, 8.814, 9.935], [7.843, 0.716, 10.289], [6.079, 5.647, 3.679], [3.689, 5.897, 2.181], [6.679, 4.343, 6.18], [4.556, 7.869, 3.915], [4.893, 2.162, 6.459], [5.411, 4.929, 10.719], [9.986, 5.398, 5.157], [6.779, 3.424, 8.6], [6.592, 6.552, 1.235], [8.611, 1.62, 2.294], [6.545, 8.56, 9.838]], "Sc": [[3.143, 2.611, 7.461], [6.555, 9.94, 0.604], [1.589, 10.038, 6.924]]}}, "structure_relaxed_by_dft": {"cubic_cell_side_angstrom": 10.766, "positions_angstrom": {"Al": [[9.599, 7.921, 9.77], [1.039, 3.648, 5.595], [10.715, 8.169, 1.521], [9.101, 2.816, 3.52], [0.408, 6.634, 4.561], [5.351, 5.14, 7.204]], "Hf": [[9.622, 5.49, 1.729], [7.874, 5.389, 4.825], [3.627, 4.328, 9.929], [7.505, 5.102, 9.407], [3.958, 5.191, 4.07], [1.19, 2.671, 0.512], [4.344, 1.824, 1.453], [3.599, 7.759, 5.797], [7.159, 2.39, 6.67], [4.21, 2.233, 4.474], [9.926, 6.208, 7.254], [7.48, 0.356, 3.556], [6.861, 7.905, 7.882], [10.063, 1.11, 5.692], [4.486, 9.916, 3.418], [6.194, 1.785, 9.64], [6.467, 4.435, 1.789], [2.05, 7.898, 9.391], [3.275, 0.016, 9.709], [10.613, 3.076, 8.346], [5.157, 7.152, 10.517], [9.528, 0.456, 0.884], [8.737, 0.074, 8.392], [5.035, 10.713, 6.653], [6.359, 7.529, 2.964], [8.64, 8.505, 5.249], [2.373, 7.282, 2.496], [1.436, 0.167, 2.995]], "N": [[2.827, 3.615, 5.103], [9.076, 1.942, 7.449], [7.98, 6.812, 6.371], [5.889, 6.247, 8.585], [8.38, 4.391, 2.988], [8.089, 1.984, 4.874], [4.977, 3.373, 3.059], [3.337, 0.985, 3.125], [2.272, 6.588, 4.538], [6.617, 0.65, 7.847], [0.253, 6.879, 2.768]], "O": [[0.592, 4.675, 7.047], [0.347, 1.554, 1.964], [0.011, 9.864, 1.836], [6.124, 2.67, 0.751], [0.245, 4.309, 1.124], [9.536, 9.656, 9.937], [8.131, 9.954, 1.819], [10.466, 10.532, 7.232], [9.258, 4.597, 8.438], [9.489, 7.294, 0.623], [5.267, 8.7, 6.911], [9.17, 10.361, 4.571], [2.336, 8.119, 7.299], [5.586, 0.5, 4.771], [6.802, 9.19, 4.135], [10.421, 1.831, 10.099], [5.078, 0.356, 10.67], [3.951, 4.354, 7.916], [10.638, 2.789, 4.502], [4.615, 6.02, 5.885], [1.59, 9.862, 9.114], [1.459, 7.846, 0.609], [4.147, 2.211, 9.345], [3.263, 6.305, 9.939], [1.036, 2.217, 6.831], [8.184, 4.677, 0.42], [3.084, 3.402, 0.9], [1.015, 0.13, 4.925], [0.164, 7.267, 8.767], [3.274, 0.408, 7.642], [2.52, 0.916, 0.54], [8.273, 7.128, 3.685], [8.478, 6.93, 8.89], [10.514, 7.811, 5.752], [3.51, 9.792, 5.361], [8.175, 9.351, 7.113], [2.598, 9.269, 2.752], [1.724, 3.367, 9.333], [5.796, 0.381, 2.297], [5.253, 8.684, 1.608], [3.856, 8.809, 9.911], [7.835, 0.718, 10.297], [6.078, 5.632, 3.682], [3.713, 5.902, 2.16], [6.66, 4.345, 6.189], [4.531, 7.836, 3.9], [4.887, 2.151, 6.469], [5.418, 4.915, 10.69], [9.976, 5.387, 5.16], [6.784, 3.407, 8.596], [6.584, 6.541, 1.224], [8.606, 1.619, 2.296], [6.545, 8.555, 9.84]], "Sc": [[3.123, 2.618, 7.445], [6.565, 9.938, 0.611], [1.583, 10.031, 6.91]]}}, "run_times": ["melt and quench on the learned potential PET-MAD-S 1.6 (with VASP's single points, to correct its pressure), 6 runs (98 to 103 atoms): 7,075 to 11,044 s each on 4 vCPUs (AMD EPYC).", "r²SCAN+rVV10 relaxation in VASP, 6 runs (98 to 103 atoms): 369 to 1,730 s each on 16 vCPUs (AMD EPYC, Intel Xeon).", "r²SCAN response to a field in VASP, 4 runs (101 to 103 atoms): 1,512 to 2,001 s each on 16 vCPUs (AMD EPYC).", "r²SCAN+rVV10 force constants in VASP, 4 runs (101 to 103 atoms): 668 to 852 s each on 16 vCPUs (AMD EPYC).", "r²SCAN+rVV10 elastic constants in VASP, 6 runs (98 to 103 atoms): 1,024 to 1,846 s each on 16 vCPUs (AMD EPYC).", "HSE06 levels in VASP, 4 runs (101 to 103 atoms): 234 to 420 s each on 16 vCPUs (AMD EPYC).", "r²SCAN optical spectrum in VASP, 4 runs (101 to 103 atoms): 751 to 1,111 s each on 16 vCPUs (AMD EPYC)."]}